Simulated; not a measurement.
{"formula": "MnFeO4", "space_group": "P2/c", "property": "orbital make-up of the electronic states", "method": {"name": "r²SCAN+U (U = 1.7 eV on Mn and 2.5 eV on Fe), with Löwdin's projections of the states", "program": "our DFT code", "known_error": "In our tests on eleven compounds of Cr to Ni, VASP's U, which acts on other orbitals than our DFT code's, gave the d states 1 to 9 points more of the valence edge, in one made the lowest empty state another band's, and moved the d states' centre up by up to 0.4 eV and the anion's p down by up to 0.6 in the five where those were compared, while another choice of orbitals often changes a share by 10 to 60% of itself."}, "notes": ["Our DFT code projects the states on free atoms' orbitals, made orthogonal by Löwdin's method, and our own script averages over energy, so counts and shares are approximate.", "A shell's centre is the mean energy of the middle 80% of its filled states, over all its element's atoms, and its marks are the means around their 10% and 90% points. Its count includes its share of the bonds, so a formally empty shell has one too.", "What a shell has below the lowest energy that is counted, as in the 2s bands of N, O and F, is left out, so its count can be short.", "Energies are from the Fermi level, and states are counted down to −12 eV. A shell may have gaps between its marks, so its centre is a mean and needn't be a level. Weight in a distant band can pull a mark far out, and the centre too.", "The U lowers the filled states of the shell that it acts on and raises the empty ones, so these figures depend on its size.", "Densities of states are of both spins, and are converged to about 5%, except beside narrow peaks and in dips. Those at the Fermi level are averaged over about 0.1 eV, so beside a steep edge they take in its tail.", "The rest of the states lies in shells that aren't named, such as most elements' outer s, or in no orbital, as between the atoms. Most metals' empty p shells aren't projected on, so their neighbours' counts and shares take in part of that weight.", "The remaining notes are on the crystal's structure and ground state.", "r²SCAN+U can choose the wrong magnetic order, or give one to a crystal that really has none."], "caution": "The crystal's structure or ground state is in some doubt; see the notes after the results.", "structure": {"cell": {"a": 4.4, "b": 5.386, "c": 4.824, "beta": 91.2}, "sites": [["Mn", "2e", 0, 0.1471, 0.25], ["Fe", "2f", 0.5, 0.6581, 0.25], ["O", "4g", 0.2288, 0.1101, 0.9255], ["O", "4g", 0.2664, 0.382, 0.4199]], "relaxed_in": "r²SCAN+U (U = 1.7 eV on Mn and 2.5 eV on Fe)", "starting_structure": "a calculated one from the Alexandria database"}, "values": {"filled_shells": {"Mn 3d": {"electrons_per_atom": 4.7, "centre_eV": -4.22, "lower_mark_eV": -6.3, "upper_mark_eV": -1.5}, "Fe 3d": {"electrons_per_atom": 5.6, "centre_eV": -6.08, "lower_mark_eV": -7.6, "upper_mark_eV": -2.4}, "O 2p": {"electrons_per_atom": 4.9, "centre_eV": -3.17, "lower_mark_eV": -6.1, "upper_mark_eV": -0.7}}, "states_at_the_fermi_level_per_eV_per_atom": 0.23, "mean_states_per_eV_per_atom_in_ranges_from_the_fermi_level": {"−1.5 to 0 eV": 0.65, "−0.3 to 0 eV": 0.43, "0 to 0.3 eV": 0.18, "0 to 1.5 eV": 0.11}, "shares_at_the_fermi_level_percent": {"O 2p": 76, "Fe 3d": 12, "Mn 3d": 9, "the rest": 3}, "states_at_the_fermi_level_per_eV_per_atom_of_its_element": {"Mn 3d": 0.12, "Fe 3d": 0.17, "O 2p": 0.26}}, "ground_state": {"method": "r²SCAN+U", "program": "our DFT code", "energy_above_hull_meV_per_atom": 125, "magnetic_order": "ferromagnetic"}, "notes_on_the_results": {"notes": ["Within 1.5 eV of the Fermi level the density of states, per eV and atom and averaged over about 0.1 eV, is highest (0.86) at −0.75 eV. Unaveraged, it is under 0.002, as in a gap or a very light band, from about +1.18 to +1.58 eV.", "The remaining notes are on the crystal's structure and ground state.", "The electrons with a U may settle in several states, and this is the lowest that a search found in this cell.", "The crystal comes out as a metal with its U, which suits insulators: a U favours moments, and an order of charges or orbitals that would open a gap can be missed."]}, "run_times": {"this_property": ["Our DFT code, r²SCAN+U single point with density of states (12 atoms, 448 k-points, 2,520-point k-mesh for the density of states, spin-polarised): 92 s on 16 vCPUs (AMD EPYC)."]}}